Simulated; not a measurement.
{"formula": "LiFePuO6", "space_group": "P4_2nm", "property": "band gap", "method": {"name": "HSE06, without phonons or spin–orbit coupling", "program": "dft", "known_error": "We have no test on such magnets, and in our tests on four magnetic dioxides of actinides HSE06 missed the measured gap by 0.3 eV on average."}, "notes": ["Whether the gap is direct is judged in the zone of the magnetic cell, which is twice as large as the crystal's primitive cell and folds its bands.", "Spin–orbit coupling, which is left out, splits a partly filled f shell, and may change this gap markedly.", "The remaining notes are on the crystal's structure and ground state.", "A partly filled 5f shell has several states in r²SCAN, and a calculation can end in one that is up to 0.1 eV per atom above the lowest, with another gap and another ranking of the magnetic orders.", "r²SCAN puts the filled 5f levels of plutonium too high and the empty ones too low, so the real gap may be much wider than r²SCAN's, as it was by 1.5 to 2 eV in our tests of three dioxides.", "r²SCAN can choose the wrong magnetic order, or give one to a crystal that really has none."], "caution": "The crystal's structure or ground state is in some doubt; see the notes after the results.", "values": {"band_gap_eV": 2.46, "gap_type": "indirect", "least_direct_gap_eV": 2.49, "band_gap_with_spin_orbit_eV": null}, "structure": {"cell": {"a": 4.871, "c": 8.69}, "sites": [["Li", "2a", 0, 0, 0], ["Fe", "2a", 0, 0, 0.3143], ["Pu", "2a", 0, 0, 0.661], ["O", "4c", 0.1779, 0.1779, 0.4859], ["O", "4c", 0.1894, 0.1894, 0.8176], ["O", "4c", 0.183, 0.183, 0.174]], "relaxed_in": "r²SCAN", "starting_structure": "a calculated one from the Alexandria database"}, "ground_state": {"method": "r²SCAN", "program": "dft", "energy_above_hull_meV_per_atom": 91, "band_gap_eV": 1.21, "band_gap_with_spin_orbit_eV": 1.02, "magnetic_order": "antiferromagnetic"}, "notes_on_the_results": {"notes": ["HSE06 with spin–orbit coupling isn't set up here for magnets. The change that the coupling makes in r²SCAN would leave a gap of 2.27 eV, but what it does to this partly filled shell there needn't hold in HSE06.", "The remaining notes are on the crystal's structure and ground state.", "The ground state's moments on plutonium are the spins alone, without the orbital moments that spin–orbit coupling brings. The real moments on plutonium, and their order, may be quite different, or they may vanish.", "The ground state's band edges weren't searched for again with spin–orbit coupling, so its gap with that may be too wide."]}, "run_times": {"this_property": ["HSE06 single point with band energies, 2 runs (36 atoms, 3×3×3 k-mesh, bands at 7 k-points, spin-polarised): 16 min each on 16 vCPUs (Intel Xeon).", "PBEsol+U single point, 2 runs (36 atoms, 9 k-points, spin-polarised): 29 to 39 s each on 4 vCPUs (Intel Xeon).", "PBEsol+U search for the lowest filling of the orbitals (36 atoms, 9 k-points, spin-polarised, light settings): 52 s on 4 vCPUs (Intel Xeon).", "Together these used 8.5 vCPU-hours."]}}